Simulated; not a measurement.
{"formula": "Ba2Sn0.222Zr0.778O4", "space_group": "I4/mmm", "property": "random alloy", "of": {"alloy": "Ba2Sn1-xZrxO4", "x": 0.778}, "method": {"name": "r²SCAN on a special quasirandom cell of 126 atoms, at 0 K and without the entropy of mixing; the gap is HSE06's without spin–orbit coupling, self-consistent on one k-point, plus what a dense mesh adds in the end members, and with degenerate band edges averaged", "program": "The DFT code, and icet 4.0 for the arrangement"}, "notes": ["In our tests two codes' mixing energies differed by up to 1.3 meV per atom, which here would be 0.05 eV in the interaction parameter.", "The cell holds only 4 Sn atoms, so it is a rough stand-in for a random alloy, above all for the bowing.", "The distances are means over each shared site's 6 nearest atoms.", "Coordinates of k are in the reciprocal axes of the conventional cell."], "caution": "Some of these results are doubtful; see the notes after them.", "values": {"band_gap_eV": 4.95, "band_gap_with_spin_orbit_eV": 4.95, "gap_type": "indirect", "valence_top_at": "near k = (0.32, 0, 0)", "conduction_bottom_at": "zone-boundary point k = (0, 0, 1)", "least_direct_gap_eV": 5.18, "gaps_to_the_conduction_edge_at_other_points_eV": {"Γ": 4.96}, "bowing_at_this_x_eV": -1.39, "end_members_gaps_in_this_structure_eV": {"Ba2SnO4": 4.37, "Ba2ZrO4": 4.61}, "mixing_energy_meV_per_atom": -2.4, "interaction_parameter_eV_per_shared_site": -0.097, "formation_energy_eV_per_atom": -3.212, "density_g_per_cm3": 6.15, "volume_Å3_per_atom": 16.82, "volume_above_vegards_law_percent": -0.1, "mean_nearest_neighbour_distances_Å": {"Sn–O": 2.08, "Zr–O": 2.1}}, "structure": {"cell": {"a": 4.184, "c": 13.452}, "sites": [["Ba", "4e", 0, 0, 0.3528], [{"Sn": 0.222, "Zr": 0.778}, "2a", 0, 0, 0], ["O", "4c", 0, 0.5, 0], ["O", "4e", 0, 0, 0.1568]], "relaxed_in": "r²SCAN", "starting_structure": "one between the relaxed Ba2SnO4 and Ba2ZrO4, both begun in the structure of Ba2SnO4, which is a measured one from the Crystallography Open Database"}, "ground_state": {"method": "r²SCAN", "program": "dft", "energy_above_hull_meV_per_atom": 1}, "notes_on_the_results": {"notes": ["The gap lies 0.2 eV above the line between the end members', and may be too wide by about as much, since so small a cell lacks the larger clusters that would narrow it. The bowing is in the same doubt.", "The bowing is of the gap from near k = (0.32, 0, 0) to zone-boundary point k = (0, 0, 1), which is 4.94 eV in Ba2SnO4 and 4.64 in Ba2ZrO4.", "Among measured and predicted phases the hull is of Ba2ZrO4 (I4/mmm) and Ba4ZrSnO8 (Cmmm), and lies 3 meV per atom below the end members in this structure, from which the mixing energy is taken.", "The structure is the supercell's average, in Ba2SnO4's symmetry, and the atoms lie up to 0.03 Å from its sites. A learned potential took the relaxation's first steps, and DFT finished it.", "The formation energy is relative to bcc Ba, ω-Zr (lower in r²SCAN than its usual form), grey Sn and O₂ molecules."], "on_the_method": {"known_error": "In our tests on crystals other than halides to which it gave 4 to 6 eV, HSE06 missed 14 measured band gaps by 0.4 eV on average, nearly always too narrow, and 28 edges of absorption by as much, either way."}}, "run_times": {"this_property": ["r²SCAN single point, 7 runs (7 atoms): from 2 s (75 k-points) to 14 s (144 k-points) on 4 vCPUs, summing to 59 s.", "r²SCAN relaxation, 2 runs (7 atoms, 72 k-points): 8 s (4 steps) and 9 s (5 steps) on 4 vCPUs.", "r²SCAN relaxation (126 atoms, 2×2×2 k-mesh, 5 steps): 2.2 min on 16 vCPUs (AMD EPYC).", "r²SCAN single point with band energies, 8 runs (7 atoms): from 4 s (72 k-points, bands at 10 k-points) to 11 s (72 k-points, bands at 54 k-points) on 4 vCPUs, summing to 54 s.", "r²SCAN single point with band energies (126 atoms, 1 k-point, bands at 8 k-points): 75 s on 16 vCPUs (AMD EPYC).", "r²SCAN+SOC single point with band energies, 3 runs (7 atoms): from 7 s (75 k-points, bands at 9 k-points) to 11 s (18 k-points, bands at 4 k-points) on 4 vCPUs, summing to 29 s.", "The learned potential PET-MAD, first guess at the structure, which DFT may not use (7 atoms): 10 s on 4 vCPUs (Intel Xeon).", "The learned potential PET-MAD, relaxations of the shaken end members, with the choice of their supercell (126 atoms): 41 s on 4 vCPUs (Intel Xeon).", "HSE06 single point with band energies, 4 runs (7 atoms, bands at 4 k-points): from 11 s (75 k-points) to 20 s (18 k-points) on 16 vCPUs (AMD EPYC), summing to 58 s.", "icet and the learned potential PET-MAD, search for a special quasirandom structure, and its relaxation to start DFT from (126 atoms): 35 s on 4 vCPUs (Intel Xeon).", "HSE06 single point with unfolded bands (126 atoms, 1 k-point, bands at 4 k-points): 35 min on 32 vCPUs (AMD EPYC).", "Together these used 20 vCPU-hours.", "Of these, the runs added for a random alloy's supercell (methods run: r²SCAN, a learned potential, HSE06, r²SCAN+SOC) used 20 vCPU-hours.", "A calculation may also rest on runs that weren't added for it.", "Its runs, timed or not, include those on its pure end members."]}}